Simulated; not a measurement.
{"material": "amorphous Ti₀.₆Ca₀.₄O₁.₆ on monolayer WSe₂", "family": "amorphous insulators on monolayer channels", "design": {"channel": "WSe2", "host": "Ti", "guest": "Ca", "share": 0.4, "nitrogen": 0}, "what": "one periodic stack of amorphous Ti₀.₆Ca₀.₄O₁.₆ and monolayer WSe₂, with two interfaces", "formula": "Ca20Ti30W12H8O84Se24", "method": "A stack is periodic, with one perfect trigonal prismatic sheet of 12 formula units between the two faces of a film of the insulator. The film was melted and quenched alone by the learned potential PET-MAD, with every mass set to 25 u, and four hydrogens on each face, which extra anions balance (two H₂O in an oxide). Restraints kept it within 21 Å, the anions apart, and each hydrogen on an anion near its face. That potential, with D3's dispersion, laid the sheet on the film and set the stack's height. Then r²SCAN+rVV10 relaxed its atoms for up to about eight steps at Γ, and r²SCAN at one other k-point lined up the sheet and the film's middle by the potentials at their atoms. The insulator's edges are medians over 6 cells of the glass alone, which PET-MAD quenched and r²SCAN relaxed. They are from PBE0 with 1/ε∞ of exact exchange, in one snapshot of PET-MAD's zero-point and 300 K vibrations. The sheet is cut from the 2H crystal, as r²SCAN+rVV10 relaxes that. Its edges are the free sheet's in HSE06, each moved as spin–orbit coupling moves r²SCAN's. The code is our DFT code, but for the crystal, the spin–orbit shifts and the glass's ε∞, which are VASP's.", "check_against_measurements": {"summary": "This method failed its check, against 20 barriers for holes by photoemission on MoS₂ and WS₂ of one or more layers. A change of insulator was 1.31 eV off (root mean square), where 0.5 was allowed and predicting no change gives 1.28. The values were 1.0 eV off, and the worst, one each of TiO₂ and ZnO, 2.5 eV. Three changes of channel on silica were 0.95 eV off, against 0.57. Six conduction edges by internal photoemission were from 0.4 eV too low to 1.4 eV too high. These figures are from before hydrogen was tethered to the anions in the melt. The channel's gap, which the barrier for electrons subtracts, is unchecked, as are the density, the permittivity and the bonds.", "properties": {}}, "caveats": ["The barriers rest on the dipoles of the film's faces, which the potential and the assumed amount of hydrogen set, and the standard errors leave that out. The potential feels no long-range field, and nothing keeps a film unpolarised. So a stack's barriers are for the film's middle, between faces whose own can differ by 2 eV. An insulator that is grown on a sheet may meet it quite differently, and its screening of the sheet's gap isn't included.", "A stack has a gap if r²SCAN gives it over 0.3 eV at its one k-point. The others are averaged in, and the mean is unsound if they are the majority.", "By our own rule, a cell is partly crystallised if its cations' strongest Bragg peak is over half a perfect crystal's. Glassy ones have 0.15 to 0.4 of it, and some lie between.", "The hybrid's gaps of these glasses can miss those of real films by about 2 eV either way. Silica's is 9.9 eV against a measured 8.9 (Afanas'ev and Stesmans, 2000).", "The quick quench leaves defects in some films, such as molecules of water, or silicon with under four anions."], "this_stack": {"electron_barrier_ev": 1.027, "hole_barrier_ev": 2.699, "r2scan_gap_at_one_k_point_ev": 2.225}, "mean_of_all_stacks": {"electron_barrier_ev": 1.178, "hole_barrier_ev": 2.547, "percent_with_a_gap": 100.0}, "partly_crystallised": false, "strongest_bragg_peak_of_the_cations": 0.173, "closest_pair_across_without_hydrogen": {"atoms": "Se–O", "angstrom": 2.95}, "hydrogens_on_no_anion": 0, "quench_ps": 15.0, "structure_from_learned_potential": {"lattice_angstrom": [[11.424, 0.0, 0.0], [-5.712, 9.894, 0.0], [0.0, 0.0, 26.519]], "sites_fractional": [["W", 0.177, 0.6609, 0.0627], ["Se", 0.8449, 0.3267, 0.9998], ["Se", 0.8424, 0.3266, 0.1236], ["W", 0.3435, 0.9937, 0.0629], ["Se", 0.0112, 0.6605, 0.9993], ["Se", 0.0097, 0.6605, 0.125], ["W", 0.1789, 0.1608, 0.0635], ["Se", 0.8442, 0.8273, 0.9995], ["Se", 0.8453, 0.8272, 0.1245], ["W", 0.3442, 0.4932, 0.0632], ["Se", 0.013, 0.1603, 0.0007], ["Se", 0.0103, 0.1597, 0.1256], ["W", 0.5096, 0.8265, 0.063], ["Se", 0.1781, 0.4938, 0.0003], ["Se", 0.1775, 0.4946, 0.1253], ["W", 0.5102, 0.327, 0.0629], ["Se", 0.1785, 0.9951, 0.9999], ["Se", 0.1767, 0.9927, 0.1259], ["W", 0.6774, 0.6605, 0.0625], ["Se", 0.3441, 0.327, 0.0004], ["Se", 0.3452, 0.3277, 0.1266], ["W", 0.8448, 0.9936, 0.0626], ["Se", 0.51, 0.6601, 0.0003], ["Se", 0.5113, 0.6611, 0.1254], ["W", 0.6758, 0.1593, 0.0618], ["Se", 0.3441, 0.8273, 0.0002], ["Se", 0.3434, 0.8269, 0.1258], ["W", 0.8437, 0.4949, 0.062], ["Se", 0.5094, 0.1601, 0.9998], ["Se", 0.5114, 0.1603, 0.1254], ["W", 0.0117, 0.8273, 0.062], ["Se", 0.6763, 0.4935, 0.9997], ["Se", 0.6777, 0.4947, 0.1251], ["W", 0.012, 0.3268, 0.0627], ["Se", 0.6764, 0.9917, 0.0003], ["Se", 0.6775, 0.9944, 0.1246], ["O", 0.4788, 0.134, 0.4982], ["Ca", 0.4187, 0.6809, 0.4732], ["O", 0.4718, 0.2863, 0.5799], ["O", 0.1869, 0.6734, 0.6882], ["Ti", 0.3517, 0.9501, 0.464], ["Ca", 0.3622, 0.8939, 0.6608], ["Ti", 0.4887, 0.9095, 0.3741], ["O", 0.5427, 0.1081, 0.6326], ["O", 0.8258, 0.6888, 0.2488], ["Ca", 0.5821, 0.0554, 0.5536], ["O", 0.251, 0.3241, 0.6411], ["Ti", 0.5296, 0.7378, 0.5864], ["Ti", 0.6515, 0.8206, 0.6859], ["O", 0.6216, 0.0468, 0.8275], ["O", 0.0369, 0.5458, 0.5944], ["O", 0.5233, 0.3179, 0.364], ["O", 0.847, 0.1143, 0.9004], ["Ca", 0.0926, 0.2945, 0.2873], ["O", 0.8769, 0.0373, 0.7988], ["Ca", 0.2545, 0.4405, 0.568], ["Ca", 0.849, 0.951, 0.5803], ["O", 0.3094, 0.0967, 0.6649], ["O", 0.9893, 0.2413, 0.7259], ["O", 0.7402, 0.4315, 0.7691], ["O", 0.4012, 0.9482, 0.3238], ["O", 0.0182, 0.8214, 0.3473], ["Ti", 0.7354, 0.7373, 0.3881], ["O", 0.8018, 0.2176, 0.5742], ["O", 0.7134, 0.1922, 0.7353], ["O", 0.5723, 0.3642, 0.686], ["O", 0.61, 0.8673, 0.5407], ["O", 0.8711, 0.5093, 0.3422], ["Ti", 0.0972, 0.4599, 0.4609], ["O", 0.0187, 0.9191, 0.6227], ["O", 0.622, 0.3817, 0.4531], ["O", 0.9936, 0.0716, 0.3156], ["Ca", 0.0802, 0.1253, 0.4877], ["O", 0.9259, 0.4281, 0.6931], ["Ti", 0.7126, 0.4644, 0.3848], ["O", 0.3338, 0.6747, 0.5955], ["O", 0.7958, 0.6259, 0.4255], ["Ti", 0.4739, 0.2163, 0.6423], ["O", 0.0781, 0.0635, 0.7066], ["O", 0.8789, 0.8239, 0.8401], ["O", 0.5388, 0.6147, 0.6933], ["O", 0.712, 0.1551, 0.4778], ["Ca", 0.1832, 0.7296, 0.3457], ["Ti", 0.8498, 0.3692, 0.7587], ["O", 0.9157, 0.6644, 0.6706], ["O", 0.8333, 0.4688, 0.2264], ["O", 0.2097, 0.5882, 0.5083], ["Ti", 0.9365, 0.379, 0.3723], ["O", 0.328, 0.289, 0.4899], ["O", 0.268, 0.4773, 0.4266], ["Ti", 0.6858, 0.7241, 0.2607], ["Ti", 0.9269, 0.5479, 0.5422], ["Ti", 0.4432, 0.1316, 0.3308], ["O", 0.9808, 0.3245, 0.2271], ["Ca", 0.2324, 0.7178, 0.7674], ["Ti", 0.026, 0.5902, 0.6613], ["O", 0.5448, 0.2146, 0.2783], ["O", 0.7284, 0.8277, 0.3224], ["Ca", 0.2675, 0.0748, 0.7483], ["Ti", 0.6192, 0.2215, 0.4437], ["O", 0.0774, 0.3205, 0.5143], ["O", 0.7753, 0.545, 0.5602], ["Ti", 0.5023, 0.6285, 0.7586], ["O", 0.5336, 0.5803, 0.2484], ["Ca", 0.5061, 0.4066, 0.2896], ["O", 0.8384, 0.8218, 0.7203], ["O", 0.9211, 0.4252, 0.4974], ["O", 0.1931, 0.8308, 0.601], ["Ca", 0.6893, 0.5645, 0.6392], ["O", 0.0624, 0.55, 0.4126], ["Ti", 0.0943, 0.0123, 0.3493], ["Ti", 0.2266, 0.719, 0.5583], ["Ti", 0.534, 0.3719, 0.7551], ["O", 0.8884, 0.2396, 0.3256], ["Ti", 0.3568, 0.1825, 0.5284], ["O", 0.2282, 0.8503, 0.4199], ["Ti", 0.1011, 0.9073, 0.5607], ["O", 0.1923, 0.1112, 0.569], ["O", 0.7883, 0.0051, 0.6831], ["O", 0.8789, 0.3, 0.8195], ["O", 0.4822, 0.8876, 0.4432], ["Ca", 0.7156, 0.952, 0.4544], ["Ti", 0.1392, 0.145, 0.6351], ["O", 0.3226, 0.4066, 0.3308], ["Ti", 0.9193, 0.6685, 0.3023], ["O", 0.2274, 0.9925, 0.5011], ["Ca", 0.0146, 0.8113, 0.4461], ["O", 0.7401, 0.0412, 0.2648], ["O", 0.5942, 0.8104, 0.7531], ["O", 0.5346, 0.8455, 0.6486], ["O", 0.4789, 0.0824, 0.4031], ["O", 0.8657, 0.894, 0.4119], ["O", 0.0575, 0.6776, 0.2746], ["Ca", 0.2195, 0.3869, 0.7187], ["Ca", 0.3363, 0.2962, 0.4037], ["O", 0.8743, 0.0715, 0.509], ["O", 0.752, 0.3125, 0.3942], ["O", 0.0948, 0.846, 0.7415], ["O", 0.3862, 0.7185, 0.361], ["Ti", 0.9932, 0.8526, 0.6912], ["O", 0.6877, 0.7566, 0.6189], ["O", 0.6948, 0.8381, 0.2109], ["O", 0.1277, 0.48, 0.3323], ["Ti", 0.5557, 0.0849, 0.7709], ["Ca", 0.7649, 0.2498, 0.2562], ["Ti", 0.8832, 0.2349, 0.516], ["O", 0.0542, 0.718, 0.5219], ["Ti", 0.9244, 0.0668, 0.7306], ["O", 0.6709, 0.9964, 0.3706], ["Ca", 0.6405, 0.5569, 0.4979], ["Ca", 0.8454, 0.6596, 0.7794], ["O", 0.4814, 0.588, 0.5455], ["O", 0.3599, 0.8609, 0.5237], ["O", 0.1407, 0.0849, 0.41], ["O", 0.3994, 0.9453, 0.7466], ["Ti", 0.2884, 0.5287, 0.3603], ["O", 0.9761, 0.2971, 0.4228], ["O", 0.359, 0.318, 0.7518], ["O", 0.6871, 0.5794, 0.339], ["O", 0.4918, 0.2005, 0.7829], ["Ti", 0.8049, 0.0305, 0.3211], ["O", 0.0064, 0.562, 0.7898], ["O", 0.3267, 0.5771, 0.7675], ["O", 0.9949, 0.1509, 0.6184], ["O", 0.5951, 0.5437, 0.786], ["Ti", 0.8054, 0.1248, 0.8351], ["O", 0.6041, 0.7021, 0.4332], ["O", 0.2712, 0.1104, 0.3233], ["O", 0.9628, 0.8878, 0.523], ["Ca", 0.831, 0.2125, 0.6564], ["H", 0.7171, 0.9275, 0.2244], ["H", 0.9311, 0.5174, 0.2318], ["H", 0.0211, 0.3748, 0.1968], ["H", 0.8124, 0.5425, 0.2237], ["H", 0.9995, 0.5222, 0.8226], ["H", 0.8706, 0.8309, 0.876], ["H", 0.8745, 0.9016, 0.8252], ["H", 0.859, 0.1844, 0.9237]]}, "structure_after_r2scan": {"lattice_angstrom": [[11.424, 0.0, 0.0], [-5.712, 9.894, 0.0], [0.0, 0.0, 26.519]], "sites_fractional": [["W", 0.1803, 0.651, 0.0566], ["Se", 0.8478, 0.3176, 0.9936], ["Se", 0.845, 0.3164, 0.1183], ["W", 0.3474, 0.9842, 0.0567], ["Se", 0.0145, 0.6509, 0.9931], ["Se", 0.0134, 0.651, 0.1193], ["W", 0.1813, 0.1508, 0.0573], ["Se", 0.8472, 0.818, 0.9933], ["Se", 0.8488, 0.8175, 0.1192], ["W", 0.3483, 0.4846, 0.057], ["Se", 0.0159, 0.1504, 0.9946], ["Se", 0.0136, 0.15, 0.1202], ["W", 0.5133, 0.8166, 0.0572], ["Se", 0.1811, 0.4839, 0.994], ["Se", 0.1813, 0.4849, 0.1195], ["W", 0.5142, 0.3174, 0.0565], ["Se", 0.1815, 0.9852, 0.9937], ["Se", 0.1803, 0.9829, 0.1198], ["W", 0.6805, 0.6513, 0.0566], ["Se", 0.3472, 0.3175, 0.994], ["Se", 0.3484, 0.3179, 0.1201], ["W", 0.8471, 0.984, 0.0568], ["Se", 0.5136, 0.6508, 0.9937], ["Se", 0.5147, 0.651, 0.1203], ["W", 0.6792, 0.1496, 0.0557], ["Se", 0.3475, 0.8173, 0.9938], ["Se", 0.3467, 0.8173, 0.1199], ["W", 0.8473, 0.485, 0.0561], ["Se", 0.513, 0.1506, 0.9931], ["Se", 0.5144, 0.1507, 0.1195], ["W", 0.0144, 0.8174, 0.056], ["Se", 0.6801, 0.4844, 0.9934], ["Se", 0.6808, 0.4848, 0.1193], ["W", 0.0144, 0.3168, 0.0569], ["Se", 0.6786, 0.9812, 0.9939], ["Se", 0.6804, 0.9854, 0.1193], ["O", 0.4768, 0.1398, 0.4984], ["Ca", 0.4187, 0.6867, 0.4746], ["O", 0.467, 0.2831, 0.5828], ["O", 0.1819, 0.6732, 0.6901], ["Ti", 0.3547, 0.956, 0.4648], ["Ca", 0.3601, 0.8912, 0.6621], ["Ti", 0.4911, 0.9153, 0.3753], ["O", 0.5427, 0.1074, 0.635], ["O", 0.8136, 0.6769, 0.2522], ["Ca", 0.5816, 0.0623, 0.5545], ["O", 0.2437, 0.3249, 0.6428], ["Ti", 0.5292, 0.741, 0.5886], ["Ti", 0.6489, 0.8171, 0.6889], ["O", 0.6134, 0.0428, 0.8298], ["O", 0.0366, 0.5505, 0.5962], ["O", 0.5251, 0.3202, 0.3668], ["O", 0.8431, 0.1104, 0.9003], ["Ca", 0.0959, 0.3016, 0.2879], ["O", 0.8692, 0.033, 0.7997], ["Ca", 0.2543, 0.4433, 0.5688], ["Ca", 0.8457, 0.9503, 0.5814], ["O", 0.3073, 0.0961, 0.6672], ["O", 0.9831, 0.2414, 0.7289], ["O", 0.7375, 0.4296, 0.7705], ["O", 0.4022, 0.9537, 0.3254], ["O", 0.0216, 0.8295, 0.3486], ["Ti", 0.7387, 0.7454, 0.391], ["O", 0.7998, 0.2257, 0.5764], ["O", 0.7074, 0.1885, 0.7379], ["O", 0.5706, 0.3629, 0.688], ["O", 0.6121, 0.874, 0.5442], ["O", 0.8694, 0.5164, 0.343], ["Ti", 0.0965, 0.4642, 0.4616], ["O", 0.0169, 0.9196, 0.6245], ["O", 0.6245, 0.3916, 0.4552], ["O", 0.9982, 0.0799, 0.3171], ["Ca", 0.076, 0.1282, 0.4882], ["O", 0.9191, 0.4234, 0.6942], ["Ti", 0.7144, 0.473, 0.3877], ["O", 0.3334, 0.6802, 0.5968], ["O", 0.8012, 0.6364, 0.4281], ["Ti", 0.4722, 0.2146, 0.6448], ["O", 0.0754, 0.0637, 0.7086], ["O", 0.8716, 0.8194, 0.8416], ["O", 0.5368, 0.6115, 0.6955], ["O", 0.7119, 0.1632, 0.4796], ["Ca", 0.1883, 0.7393, 0.3456], ["Ti", 0.8466, 0.3662, 0.7608], ["O", 0.9132, 0.6636, 0.6723], ["O", 0.8379, 0.4682, 0.2219], ["O", 0.2086, 0.5917, 0.5096], ["Ti", 0.9371, 0.3854, 0.3732], ["O", 0.3234, 0.2914, 0.4923], ["O", 0.2686, 0.4836, 0.4281], ["Ti", 0.6882, 0.7339, 0.2616], ["Ti", 0.9262, 0.552, 0.5441], ["Ti", 0.4463, 0.1382, 0.332], ["O", 0.9813, 0.3211, 0.2265], ["Ca", 0.2302, 0.7169, 0.7695], ["Ti", 0.0205, 0.5866, 0.6635], ["O", 0.551, 0.223, 0.2804], ["O", 0.7369, 0.8343, 0.3236], ["Ca", 0.2646, 0.0737, 0.7507], ["Ti", 0.6189, 0.2293, 0.4448], ["O", 0.076, 0.3252, 0.5158], ["O", 0.7738, 0.5476, 0.5626], ["Ti", 0.4986, 0.6243, 0.7608], ["O", 0.5296, 0.5946, 0.2554], ["Ca", 0.5099, 0.4173, 0.2927], ["O", 0.834, 0.8183, 0.7217], ["O", 0.9211, 0.431, 0.4987], ["O", 0.1964, 0.8389, 0.6011], ["Ca", 0.687, 0.5637, 0.6412], ["O", 0.0617, 0.5554, 0.4137], ["Ti", 0.0993, 0.0205, 0.3501], ["Ti", 0.2272, 0.7236, 0.5589], ["Ti", 0.5306, 0.3698, 0.7573], ["O", 0.8894, 0.2457, 0.3266], ["Ti", 0.3523, 0.1839, 0.5303], ["O", 0.2307, 0.8562, 0.4208], ["Ti", 0.0994, 0.9097, 0.5621], ["O", 0.1868, 0.1129, 0.5704], ["O", 0.782, 0.0031, 0.6864], ["O", 0.8751, 0.2977, 0.8216], ["O", 0.4853, 0.8946, 0.4448], ["Ca", 0.7163, 0.9585, 0.4564], ["Ti", 0.1342, 0.1452, 0.637], ["O", 0.3231, 0.4102, 0.3333], ["Ti", 0.9218, 0.6754, 0.3037], ["O", 0.2273, 0.9953, 0.5034], ["Ca", 0.0182, 0.8186, 0.4474], ["O", 0.7406, 0.0427, 0.2664], ["O", 0.5921, 0.8058, 0.7563], ["O", 0.5313, 0.8417, 0.6519], ["O", 0.4812, 0.0877, 0.4041], ["O", 0.868, 0.9036, 0.4145], ["O", 0.0584, 0.6835, 0.2752], ["Ca", 0.2133, 0.3844, 0.7212], ["Ca", 0.3383, 0.302, 0.4062], ["O", 0.8721, 0.0775, 0.5119], ["O", 0.7555, 0.3215, 0.3966], ["O", 0.0904, 0.8452, 0.7437], ["O", 0.3881, 0.7242, 0.363], ["Ti", 0.9904, 0.8528, 0.6931], ["O", 0.6856, 0.7562, 0.6211], ["O", 0.7079, 0.8434, 0.2081], ["O", 0.1291, 0.4864, 0.3334], ["Ti", 0.55, 0.0828, 0.7735], ["Ca", 0.7672, 0.2523, 0.2557], ["Ti", 0.8825, 0.2417, 0.5186], ["O", 0.0528, 0.7221, 0.5239], ["Ti", 0.9211, 0.067, 0.7324], ["O", 0.6732, 0.0009, 0.3719], ["Ca", 0.6452, 0.5681, 0.4999], ["Ca", 0.8431, 0.6579, 0.7811], ["O", 0.4813, 0.5931, 0.5465], ["O", 0.3615, 0.8644, 0.5241], ["O", 0.1439, 0.0904, 0.4113], ["O", 0.3947, 0.944, 0.748], ["Ti", 0.2896, 0.5341, 0.3616], ["O", 0.9775, 0.3025, 0.4236], ["O", 0.356, 0.3175, 0.7526], ["O", 0.6799, 0.5821, 0.3447], ["O", 0.4868, 0.1987, 0.7858], ["Ti", 0.8081, 0.0363, 0.3224], ["O", 0.0042, 0.5591, 0.7905], ["O", 0.3229, 0.5757, 0.7684], ["O", 0.987, 0.1472, 0.6217], ["O", 0.5921, 0.5407, 0.7882], ["Ti", 0.7982, 0.1217, 0.8357], ["O", 0.6079, 0.7118, 0.4363], ["O", 0.2748, 0.1187, 0.3238], ["O", 0.9604, 0.8909, 0.524], ["Ca", 0.8192, 0.207, 0.6585], ["H", 0.724, 0.9314, 0.2203], ["H", 0.9351, 0.5178, 0.2277], ["H", 0.0179, 0.3673, 0.1952], ["H", 0.8137, 0.5395, 0.223], ["H", 0.001, 0.5221, 0.8236], ["H", 0.8581, 0.8213, 0.8774], ["H", 0.8672, 0.8975, 0.8272], ["H", 0.8803, 0.1911, 0.9207]]}, "definitions": "The barrier for holes is the channel's valence edge less the insulator's, and that for electrons is the insulator's conduction edge less the channel's. By our own rule, the glass's valence edge passes over one filled level for every 20 anions, which in oxides usually puts it 0.2 to 0.7 eV under the highest, and with nitrogen can put it further. Its conduction edge passes over up to as many empty levels that are spread over fewer than ten atoms.", "run_times": ["r²SCAN and HSE06 on the channel in our DFT code, 2 runs (3 to 12 atoms): 24 to 45 s each on 16 vCPUs (AMD EPYC, Intel Xeon).", "melt, quench and vibrations of the glass with PET-MAD, 6 runs (104 atoms): 1,650 to 1,858 s each on 4 vCPUs (AMD EPYC).", "r²SCAN relaxation of the glass in our DFT code, 6 runs (104 atoms): 216 to 1,390 s each on 16 vCPUs (AMD EPYC, Intel Xeon).", "levels of the glass in our DFT code, once with HSE06 and twice with dielectric-dependent PBE0, 6 runs (104 atoms): 281 to 527 s each on 16 vCPUs (AMD EPYC, Intel Xeon).", "melt and quench of the film with PET-MAD, 16 runs (142 atoms): 1,912 to 2,545 s each on 4 vCPUs (AMD EPYC).", "relaxation of the sheet on the film with PET-MAD and D3, 16 runs (178 atoms): 501 to 804 s each on 4 vCPUs (AMD EPYC).", "r²SCAN+rVV10 relaxation of the stack in our DFT code, 16 runs (178 atoms): 92 to 715 s each on 16 vCPUs (AMD EPYC, Intel Xeon)."]}